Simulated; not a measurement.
{"material": "amorphous Mg₁O₀.₇₃N₀.₁₈ on GaN", "family": "amorphous insulators on GaN and silicon carbide", "design": {"channel": "GaN", "host": "Mg", "guest": null, "share": 0.3, "nitrogen": 0.2}, "what": "one cell of amorphous Mg₁O₀.₇₃N₀.₁₈", "formula": "Mg71N12O53", "method": "Quenched from the melt with the learned potential PET-MAD, which also gave the vibrations, and relaxed with its cell in r²SCAN (our DFT code). The gap with vibrations is from one snapshot, so its difference from the gap at rest is noisy. A gap is at Γ. It passes over one filled level for every 20 anions, and up to as many empty ones that are spread over fewer than ten atoms. The optical permittivity is from r²SCAN in VASP.", "check_against_measurements": {"summary": "Barriers for holes were compared with 18 photoemission values from three groups, mostly of simple oxides on GaN. A change of insulator within one group's values was 0.63 eV off, against 1.03 eV for predicting no change, but among the metal oxides alone it was hardly better than predicting no change. Barriers for electrons failed the same check (1.6 eV off, no better than no change), and oxynitrides, the interface's own dipole and the other properties are unchecked.", "properties": {"barrier for holes": {"bar": "missed, with an error in a change of 0.63 eV, where 0.5 was allowed and predicting no change gives 1.03", "least_change_taken_as_resolved": "0.65 eV"}}, "failed": {"barrier for electrons": "an error in a change of 1.63 eV, against a bar of 0.50 and 1.60 for predicting no change"}}, "known_limit": "Against 12 measured cases on GaN and SiC, ten of this method's conduction edges were within about 0.8 eV, as often high as low. MgO's was about 3 eV too low, and that of an oxide of Al and Ti 1.5 eV too high. So a change in the barrier for electrons between insulators was no better than predicting none.", "caveats": ["By our own rule, a cell is partly crystallised if its cations' strongest Bragg peak is over half a perfect crystal's. Glassy ones have 0.15 to 0.4 of it, and some lie between.", "The hybrid's gaps of these glasses can miss those of real films by about 2 eV either way. Silica's is 9.9 eV against a measured 8.9 (Afanas'ev and Stesmans, 2000), and MgO's barriers on GaN are 2.3 eV for holes and 0.1 for electrons, against a measured 1.2 and 2.8 (Supardan and colleagues, 2019)."], "quench_ps": 14.4, "partly_crystallised": false, "density_g_cm3": 2.894, "optical_permittivity_zz": 3.392, "gap_ev": {"r2scan": 2.28, "hse06": 3.02, "dielectric_dependent_pbe0": 4.103, "dielectric_dependent_pbe0_with_vibrations": 3.843}, "cations": {"Mg": {"anions_around": 4.394, "median_bond_angstrom": 2.045}}, "largest_force_left_ev_angstrom": 0.018, "structure_from_learned_potential": {"lattice_angstrom": [[11.667, 0.0, 0.0], [0.0, 11.667, 0.0], [0.0, 0.0, 11.667]], "sites_fractional": [["Mg", 0.1946, 0.2309, 0.5823], ["Mg", 0.6654, 0.9841, 0.1744], ["O", 0.145, 0.9895, 0.3287], ["Mg", 0.5213, 0.8733, 0.3716], ["N", 0.8447, 0.6756, 0.8614], ["O", 0.2718, 0.4828, 0.8609], ["O", 0.2992, 0.6808, 0.7167], ["O", 0.132, 0.2658, 0.8503], ["Mg", 0.3982, 0.7441, 0.1645], ["Mg", 0.9615, 0.6471, 0.6857], ["O", 0.2325, 0.7752, 0.4476], ["O", 0.1031, 0.0213, 0.0561], ["Mg", 0.0051, 0.2251, 0.745], ["O", 0.6907, 0.5547, 0.1284], ["Mg", 0.022, 0.9873, 0.6326], ["O", 0.3189, 0.1537, 0.2069], ["O", 0.1347, 0.761, 0.9334], ["Mg", 0.0789, 0.8963, 0.8423], ["Mg", 0.1554, 0.0959, 0.2004], ["O", 0.8065, 0.3174, 0.1625], ["N", 0.7173, 0.4094, 0.5925], ["O", 0.9779, 0.5517, 0.5458], ["Mg", 0.8975, 0.5111, 0.8749], ["Mg", 0.746, 0.011, 0.5933], ["Mg", 0.8012, 0.5579, 0.527], ["Mg", 0.3485, 0.4737, 0.0078], ["Mg", 0.2466, 0.2833, 0.1182], ["Mg", 0.3478, 0.5072, 0.7056], ["O", 0.9816, 0.4248, 0.9862], ["Mg", 0.6703, 0.2471, 0.236], ["Mg", 0.3151, 0.6296, 0.414], ["O", 0.4778, 0.2596, 0.4829], ["Mg", 0.8664, 0.8272, 0.743], ["O", 0.3864, 0.7475, 0.9699], ["Mg", 0.5106, 0.3167, 0.8975], ["O", 0.6127, 0.1969, 0.8246], ["Mg", 0.4837, 0.2148, 0.6522], ["Mg", 0.7491, 0.6694, 0.0179], ["O", 0.3629, 0.2382, 0.9567], ["Mg", 0.0365, 0.5882, 0.3938], ["Mg", 0.379, 0.0686, 0.9127], ["O", 0.1875, 0.5109, 0.3681], ["Mg", 0.2593, 0.9528, 0.4551], ["Mg", 0.1296, 0.1137, 0.9186], ["Mg", 0.2932, 0.3053, 0.7946], ["Mg", 0.7735, 0.4613, 0.251], ["Mg", 0.1597, 0.6711, 0.0801], ["O", 0.8436, 0.1886, 0.6979], ["O", 0.5131, 0.4892, 0.9794], ["O", 0.7173, 0.1961, 0.4109], ["Mg", 0.1853, 0.6346, 0.8294], ["Mg", 0.2009, 0.7788, 0.613], ["Mg", 0.8857, 0.8757, 0.2578], ["N", 0.9804, 0.7567, 0.3451], ["O", 0.6527, 0.9977, 0.0026], ["O", 0.3824, 0.3774, 0.154], ["N", 0.9032, 0.9917, 0.5116], ["Mg", 0.0843, 0.4487, 0.6277], ["O", 0.6312, 0.7564, 0.9374], ["O", 0.2018, 0.5073, 0.0884], ["Mg", 0.8776, 0.2581, 0.5349], ["Mg", 0.8642, 0.0673, 0.8183], ["Mg", 0.8058, 0.0572, 0.38], ["O", 0.2342, 0.978, 0.8625], ["Mg", 0.5131, 0.8822, 0.0015], ["O", 0.5609, 0.1201, 0.2285], ["N", 0.0381, 0.8154, 0.6809], ["Mg", 0.1187, 0.4228, 0.9026], ["N", 0.4311, 0.5404, 0.533], ["Mg", 0.1392, 0.8199, 0.3082], ["Mg", 0.6878, 0.7753, 0.4928], ["Mg", 0.686, 0.1588, 0.9783], ["O", 0.034, 0.2945, 0.602], ["Mg", 0.2342, 0.8994, 0.0357], ["Mg", 0.3472, 0.388, 0.4982], ["N", 0.4167, 0.0096, 0.4095], ["O", 0.3807, 0.984, 0.0557], ["O", 0.7964, 0.771, 0.1502], ["Mg", 0.924, 0.2139, 0.2309], ["O", 0.1558, 0.0589, 0.5607], ["O", 0.3214, 0.895, 0.6434], ["N", 0.5379, 0.8512, 0.1996], ["N", 0.8468, 0.0381, 0.2117], ["O", 0.5449, 0.62, 0.744], ["O", 0.5253, 0.799, 0.5246], ["O", 0.6781, 0.9441, 0.423], ["N", 0.0864, 0.2728, 0.1797], ["Mg", 0.5213, 0.4776, 0.1781], ["O", 0.0506, 0.532, 0.7793], ["Mg", 0.7439, 0.8813, 0.9295], ["Mg", 0.6493, 0.7124, 0.225], ["Mg", 0.2485, 0.0299, 0.7], ["Mg", 0.0343, 0.4597, 0.1393], ["O", 0.2323, 0.789, 0.1699], ["Mg", 0.4496, 0.6922, 0.6213], ["O", 0.6933, 0.642, 0.3816], ["Mg", 0.465, 0.9482, 0.5783], ["O", 0.2409, 0.2731, 0.4286], ["O", 0.7526, 0.9527, 0.7631], ["Mg", 0.5641, 0.4769, 0.6499], ["Mg", 0.9339, 0.8121, 0.506], ["N", 0.8014, 0.7214, 0.6125], ["Mg", 0.5434, 0.5584, 0.3956], ["O", 0.8586, 0.1499, 0.9611], ["O", 0.7726, 0.3922, 0.8894], ["O", 0.9993, 0.6373, 0.0897], ["Mg", 0.7321, 0.3055, 0.7454], ["O", 0.3268, 0.1707, 0.6994], ["O", 0.4637, 0.3696, 0.7406], ["O", 0.6189, 0.4066, 0.308], ["Mg", 0.4565, 0.2188, 0.1218], ["Mg", 0.2889, 0.4941, 0.2354], ["Mg", 0.5071, 0.6457, 0.9082], ["O", 0.2437, 0.3929, 0.6388], ["Mg", 0.6026, 0.0335, 0.7822], ["O", 0.916, 0.9041, 0.927], ["O", 0.0315, 0.0589, 0.7842], ["Mg", 0.3492, 0.8378, 0.8147], ["O", 0.9674, 0.2197, 0.3919], ["Mg", 0.6323, 0.3308, 0.4606], ["Mg", 0.5725, 0.0999, 0.4306], ["Mg", 0.8777, 0.3058, 0.0081], ["Mg", 0.908, 0.6606, 0.2214], ["Mg", 0.6712, 0.4295, 0.0148], ["Mg", 0.1023, 0.325, 0.3521], ["O", 0.4734, 0.9503, 0.8343], ["Mg", 0.4225, 0.0078, 0.2167], ["Mg", 0.3595, 0.1749, 0.3736], ["Mg", 0.7015, 0.6758, 0.7585], ["O", 0.5983, 0.2819, 0.0538], ["N", 0.4275, 0.6017, 0.266], ["O", 0.5804, 0.0677, 0.6155], ["Mg", 0.9654, 0.7427, 0.9684], ["Mg", 0.9299, 0.0246, 0.0559], ["O", 0.9338, 0.5045, 0.2815], ["Mg", 0.0407, 0.0728, 0.4295]]}, "structure_after_r2scan": {"lattice_angstrom": [[11.532, 0.109, 0.037], [0.109, 11.678, 0.079], [0.037, 0.079, 11.683]], "sites_fractional": [["Mg", 0.1798, 0.238, 0.5748], ["Mg", 0.6692, 0.9746, 0.1615], ["O", 0.1499, 0.995, 0.3348], ["Mg", 0.5267, 0.8856, 0.3687], ["N", 0.837, 0.6877, 0.8662], ["O", 0.2604, 0.4815, 0.8529], ["O", 0.2964, 0.6823, 0.7117], ["O", 0.0969, 0.2669, 0.8911], ["Mg", 0.3974, 0.7452, 0.1636], ["Mg", 0.9635, 0.6476, 0.6783], ["O", 0.237, 0.7741, 0.4419], ["O", 0.1087, 0.0211, 0.0546], ["Mg", 0.9942, 0.2232, 0.7649], ["O", 0.7044, 0.54, 0.1286], ["Mg", 0.0187, 0.9916, 0.6355], ["O", 0.315, 0.1524, 0.1954], ["O", 0.1273, 0.7521, 0.9311], ["Mg", 0.0749, 0.8902, 0.8434], ["Mg", 0.154, 0.0915, 0.197], ["O", 0.8046, 0.316, 0.1859], ["N", 0.7316, 0.3984, 0.5838], ["O", 0.9908, 0.5483, 0.5461], ["Mg", 0.8791, 0.5161, 0.8668], ["Mg", 0.7661, 0.052, 0.624], ["Mg", 0.8109, 0.5508, 0.5217], ["Mg", 0.3433, 0.4474, 0.9953], ["Mg", 0.239, 0.2842, 0.1136], ["Mg", 0.3528, 0.5103, 0.7038], ["O", 0.9422, 0.4249, 0.9957], ["Mg", 0.6594, 0.2447, 0.2378], ["Mg", 0.3164, 0.6269, 0.4011], ["O", 0.4809, 0.2672, 0.5165], ["Mg", 0.8611, 0.8223, 0.7309], ["O", 0.3756, 0.766, 0.9622], ["Mg", 0.5653, 0.377, 0.8967], ["O", 0.6095, 0.2004, 0.8325], ["Mg", 0.4941, 0.22, 0.6852], ["Mg", 0.7295, 0.6578, 0.0162], ["O", 0.3398, 0.2549, 0.9613], ["Mg", 0.04, 0.5931, 0.3923], ["Mg", 0.3833, 0.0802, 0.8878], ["O", 0.1869, 0.5144, 0.3507], ["Mg", 0.2736, 0.9501, 0.4568], ["Mg", 0.1426, 0.1045, 0.9153], ["Mg", 0.3004, 0.3145, 0.8011], ["Mg", 0.7653, 0.4625, 0.2709], ["Mg", 0.1608, 0.6678, 0.0781], ["O", 0.8394, 0.1813, 0.7069], ["O", 0.4936, 0.51, 0.9794], ["O", 0.6884, 0.1744, 0.4018], ["Mg", 0.1798, 0.6347, 0.8243], ["Mg", 0.1988, 0.7796, 0.6061], ["Mg", 0.8605, 0.8678, 0.2674], ["N", 0.9763, 0.7573, 0.3447], ["O", 0.6599, 0.9925, 0.9818], ["O", 0.3823, 0.374, 0.1519], ["N", 0.8939, 0.9943, 0.5164], ["Mg", 0.0885, 0.4492, 0.6421], ["O", 0.6193, 0.7543, 0.9302], ["O", 0.1909, 0.4918, 0.0765], ["Mg", 0.8844, 0.2802, 0.5472], ["Mg", 0.8696, 0.0542, 0.8458], ["Mg", 0.7831, 0.0363, 0.3835], ["O", 0.2336, 0.9675, 0.8541], ["Mg", 0.511, 0.8824, 0.9938], ["O", 0.5728, 0.1203, 0.1674], ["N", 0.0367, 0.8162, 0.6768], ["Mg", 0.1046, 0.435, 0.9187], ["N", 0.4324, 0.5394, 0.5252], ["Mg", 0.1362, 0.8259, 0.3055], ["Mg", 0.6924, 0.7591, 0.4841], ["Mg", 0.6805, 0.1616, 0.9998], ["O", 0.0307, 0.2997, 0.6282], ["Mg", 0.2475, 0.8959, 0.0251], ["Mg", 0.3527, 0.3833, 0.5024], ["N", 0.4231, 0.0228, 0.3986], ["O", 0.3865, 0.9989, 0.0324], ["O", 0.7881, 0.7699, 0.1399], ["Mg", 0.9135, 0.2081, 0.2498], ["O", 0.1525, 0.0693, 0.5628], ["O", 0.3193, 0.8981, 0.6301], ["N", 0.5289, 0.8569, 0.1895], ["N", 0.8519, 0.0363, 0.2207], ["O", 0.5387, 0.6219, 0.7355], ["O", 0.5363, 0.8098, 0.5275], ["O", 0.7065, 0.8804, 0.361], ["N", 0.0742, 0.2684, 0.1762], ["Mg", 0.5343, 0.4713, 0.1465], ["O", 0.039, 0.5329, 0.7857], ["Mg", 0.7526, 0.8614, 0.9303], ["Mg", 0.6459, 0.7241, 0.234], ["Mg", 0.2488, 0.0321, 0.6953], ["Mg", 0.0184, 0.4669, 0.1441], ["O", 0.2294, 0.7901, 0.1649], ["Mg", 0.4489, 0.6929, 0.606], ["O", 0.6982, 0.6204, 0.3768], ["Mg", 0.4848, 0.9392, 0.6242], ["O", 0.2382, 0.2817, 0.4249], ["O", 0.7636, 0.9519, 0.7672], ["Mg", 0.5708, 0.4786, 0.641], ["Mg", 0.9308, 0.8171, 0.5034], ["N", 0.8018, 0.7093, 0.6105], ["Mg", 0.5406, 0.543, 0.3794], ["O", 0.8627, 0.1559, 0.9752], ["O", 0.7362, 0.4216, 0.8664], ["O", 0.0002, 0.6342, 0.0983], ["Mg", 0.732, 0.305, 0.7458], ["O", 0.3363, 0.1627, 0.7361], ["O", 0.4729, 0.3815, 0.7477], ["O", 0.609, 0.3977, 0.312], ["Mg", 0.4545, 0.2287, 0.0966], ["Mg", 0.2955, 0.4944, 0.2236], ["Mg", 0.4896, 0.6532, 0.901], ["O", 0.2488, 0.386, 0.6418], ["Mg", 0.6169, 0.0315, 0.8069], ["O", 0.9209, 0.907, 0.94], ["O", 0.0333, 0.0584, 0.7884], ["Mg", 0.3438, 0.8386, 0.8065], ["O", 0.971, 0.2328, 0.4063], ["Mg", 0.6339, 0.3229, 0.4619], ["Mg", 0.5446, 0.1173, 0.4699], ["Mg", 0.9783, 0.264, 0.0262], ["Mg", 0.8986, 0.6578, 0.2238], ["Mg", 0.7611, 0.3963, 0.0418], ["Mg", 0.0972, 0.3375, 0.3444], ["O", 0.4758, 0.9467, 0.8041], ["Mg", 0.4315, 0.0164, 0.1948], ["Mg", 0.3365, 0.1692, 0.3574], ["Mg", 0.6936, 0.6774, 0.7616], ["O", 0.6076, 0.3113, 0.0527], ["N", 0.4305, 0.6009, 0.2553], ["O", 0.5922, 0.0702, 0.6269], ["Mg", 0.9586, 0.7406, 0.9783], ["Mg", 0.935, 0.0178, 0.0693], ["O", 0.9318, 0.5027, 0.2928], ["Mg", 0.032, 0.0737, 0.429]]}, "run_times": ["r²SCAN and HSE06 on the channel's crystal in our DFT code (4 atoms): 11 s on 16 vCPUs (Intel Xeon).", "melt, quench and vibrations of the glass with PET-MAD, 6 runs (136 atoms): 2,658 to 3,147 s each on 4 vCPUs (AMD EPYC).", "r²SCAN relaxation of the glass in our DFT code, 6 runs (136 atoms): 67 to 724 s each on 16 vCPUs (AMD EPYC, Intel Xeon).", "levels of the glass in our DFT code, once with HSE06 and twice with dielectric-dependent PBE0, 6 runs (136 atoms): 313 to 885 s each on 16 vCPUs (AMD EPYC, Intel Xeon).", "melt and quench of the insulator on the channel with PET-MAD, 10 runs (321 atoms): 1,213 to 1,875 s each on 16 vCPUs (AMD EPYC).", "r²SCAN relaxation of the stack in our DFT code, 10 runs (411 atoms): 348 to 1,313 s each on 16 vCPUs (AMD EPYC, Intel Xeon)."]}